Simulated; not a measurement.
{"formula": "Fe2Rh4InAl", "space_group": "P4/mmm", "property": "electric field gradients and quadrupole couplings", "method": {"name": "r²SCAN", "program": "dft", "known_error": "In our tests on 74 crystals, none a known magnet or with a U, 83 quadrupole couplings lay typically 10% from the measured ones, but small ones can be far off, and in four salts with nearly degenerate d orbitals Fe's Mössbauer splittings were mostly 1.6 to 3 times too large."}, "notes": ["The gradients are for atoms at rest. Vzz is the tensor's principal value of largest size. A coupling is the size of eQVzz/h, for the isotope's tabulated quadrupole moment Q (Stone, IAEA, INDC(NDS)-0833, 2021). A site's number counts its element's sites in the structure's order.", "Spin–orbit coupling is left out, which can move the gradients at and beside In. In our tests it moved some heavy elements' by next to nothing, and Bi's in Bi₂Se₃ by over half.", "The gradients are those of the magnetic state, whose order, uneven filling of the orbitals or slight distortion can give a site a gradient or an asymmetry that the structure's symmetry forbids. Where it makes a site's atoms differ, the largest is given. An NQR line leaves out the hyperfine field of that order, which would split it.", "The remaining notes are on the crystal's structure and ground state.", "r²SCAN puts the magnetic metals Cr, Fe and Co too low in energy beside many of their compounds, so one that has been made can seem unstable, most of all where that element is among its competing phases.", "r²SCAN can give a metal moments that are too large, or that the real one lacks, and can choose the wrong order."], "structure": {"cell": {"a": 4.225, "c": 6.331}, "sites": [["Fe", "1a", 0, 0, 0], ["Fe", "1d", 0.5, 0.5, 0.5], ["Rh", "4i", 0, 0.5, 0.2338], ["In", "1b", 0, 0, 0.5], ["Al", "1c", 0.5, 0.5, 0]], "relaxed_in": "r²SCAN", "starting_structure": "a calculated one from the Open Quantum Materials Database"}, "values": {"sites": {"Fe1": {"Vzz_1e21_V_per_m2": 0.53, "asymmetry": 0.0}, "Fe2": {"Vzz_1e21_V_per_m2": -2.18, "asymmetry": 0.0}, "Rh": {"Vzz_1e21_V_per_m2": 1.3, "asymmetry": 0.55}, "In": {"Vzz_1e21_V_per_m2": -0.21, "asymmetry": 0.0, "isotope": "115In", "quadrupole_coupling_size_MHz": 3.98, "highest_NQR_line_MHz": 0.663}, "Al": {"Vzz_1e21_V_per_m2": -0.05, "asymmetry": 0.0, "Vzz_axis": "along c", "isotope": "27Al", "quadrupole_coupling_size_MHz": 0.193, "highest_NQR_line_MHz": 0.058}}}, "ground_state": {"method": "r²SCAN", "program": "dft", "energy_above_hull_meV_per_atom": 7, "magnetic_order": "ferromagnetic"}, "notes_on_the_results": {"notes": ["By Löwdin's projections, Al's p orbital along the axis of Vzz holds 0.82 electrons, and the two across it 0.80 each on average. These counts move charge from anions to cations, so they compare only between sites with like neighbours, and to about 0.03 electron. In our tests an imbalance of under 0.2 electron followed the gradient poorly.", "At Fe1, Fe2, Rh and In, a coarser mesh of k-points may change the gradient by up to a quarter, or by 0.04 × 10²¹ V/m² where it is small."]}, "run_times": {"this_property": ["r²SCAN single point with electric field gradients, 2 runs (8 atoms, spin-polarised): 30 s (1,620 k-points) and 69 s (3,528 k-points) on 16 vCPUs (AMD EPYC).", "r²SCAN single point (8 atoms, 810 k-points, spin-polarised): 74 s on 4 vCPUs (AMD EPYC).", "Together these used 31 vCPU-minutes."]}}